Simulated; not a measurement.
{"material": "monolayer PtS₂ on W(110)", "family": "contacts to monolayer semiconductors", "design": {"channel": "PtS2", "contact": "W", "face": null}, "system": "monolayer PtS₂ on W(110)", "channel": "PtS₂", "contact": "W", "contact_structure": "bcc", "contact_face": "(110)", "method": "One unstrained sheet on a slab of the contact, relaxed in r²SCAN+rVV10 by our DFT code, with 0.1 eV of Gaussian smearing, from a structure that the learned potential PET-MAD had chosen and relaxed. The free sheet's HSE06 band edges, with spin–orbit shifts from r²SCAN in VASP, are placed by the electrostatic potential at the sheet's innermost atoms. The values are the cells' weighted mean.", "check_against_measurements": {"summary": "Against published spectra of 18 monolayers on clean conductors (such as those of Bruix et al.), hole barriers were 0.20 eV off (root mean square, and 0.64 at worst), and the change from one channel to another 0.13 eV off, while three monolayer transistors' electron barriers (Xing et al. and Liu et al.) were 0.16 to 0.63 eV under the calculated ones. The change from one contact to another is much less sure: in those spectra it was 0.23 eV off, no better than predicting no change (0.20), and in devices, mostly of thicker flakes that were calculated as one sheet, it was 0.34 eV off against 0.42, a gain that rests on one laboratory's series, with only 5 of 14 large calculated changes measured at half their size or more. One more measured contact gave no result, as its relaxation didn't settle. A later comparison, with one spectrum each of MoSSe, WSSe, PtTe₂, phosphorene, arsenene and PbI₂ (such as that of Sakano et al.), was worse: their hole barriers were 0.38 eV off (0.73 for phosphorene), and a change of channel 0.41 eV, against 0.73 for predicting none. Beyond those, only the dichalcogenides of Mo and W, PtSe₂, InSe and GaSe were compared. The other properties, the metallic compounds and most of the other contacts weren't.", "properties": {"electron barrier": {"bar": "missed, with an error of 0.23 eV in a change of contact in spectra, against 0.20 for predicting no change, though it met the bar in devices and, over all the spectra, for a change of channel", "least_change_taken_as_resolved": "0.45 eV"}, "hole barrier": {"bar": "missed, with an error of 0.23 eV in a change of contact in spectra, against 0.20 for predicting no change, though it met the bar in devices and, over all the spectra, for a change of channel", "least_change_taken_as_resolved": "0.45 eV"}}, "failed": {"a barrier's change between two contacts, against spectra": "an error in a change of 0.23 eV, against a bar of 0.40 and 0.20 for predicting no change, though it beat that against devices"}}, "limits": "This is an ideal, clean and static contact to an undoped sheet, unlike a metal that is evaporated straight onto one. The free sheet's edges are moved rigidly, which leaves out the contact's screening of the gap and the mixing of their states. Barriers read from transistors can be far lower. Only Fe, Co and Ni have spin, and no charge density wave is looked for. The sheet can shift one thin slab's work function by up to about 0.3 eV.", "caution": "Some of these results are doubtful; see the notes after them.", "definitions": "The electron barrier is the sheet's conduction edge less the Fermi level, and the hole barrier the Fermi level less its valence edge. The spacing is between the two facing planes of atoms. The work of separation parts the two without letting either relax.", "free_sheet": {"lattice_A": [3.523, 3.523], "ionisation_energy_eV": 6.964, "electron_affinity_eV": 4.313}, "values": {"electron_barrier_eV": 1.34, "hole_barrier_eV": 1.31, "work_function_of_slab_underside_eV": 4.905, "vacuum_level_change_on_adding_sheet_eV": 0.482, "rigid_work_of_separation_J_per_m2": 2.524, "spacing_between_outer_planes_A": 2.14}, "cells": [{"contact_thickness": "4 planes", "contact_strains": [0.0371, -0.022], "area_A2": 64.5, "weight": 0.5, "values": {"electron_barrier_eV": 1.336, "hole_barrier_eV": 1.314, "work_function_of_slab_underside_eV": 4.925, "vacuum_level_change_on_adding_sheet_eV": 0.463, "rigid_work_of_separation_J_per_m2": 2.516, "spacing_between_outer_planes_A": 2.142}, "largest_force_eV_per_A": 0.039, "structure_from_learned_potential": {"cell_A": [[-7.047, 0.0, 0.0], [1.762, -9.154, 0.0], [0.0, 0.0, 25.51]], "symbols": ["Pt", "S", "S", "Pt", "S", "S", "Pt", "S", "S", "Pt", "S", "S", "Pt", "S", "S", "Pt", "S", "S", "W", "W", "W", "W", "W", "W", "W", "W", "W", "W", "W", "W", "W", "W", "W", "W", "W", "W", "W", "W", "W", "W", "W", "W", "W", "W", "W", "W", "W", "W", "W", "W", "W", "W", "W", "W"], "positions_A": [[-7.579, -14.633, 17.166], [-7.321, -12.757, 18.51], [-5.545, -13.483, 15.603], [-9.346, -11.587, 17.294], [-9.397, -9.52, 18.391], [-7.674, -10.703, 15.892], [-4.043, -14.619, 17.066], [-4.089, -12.46, 18.471], [-2.259, -13.528, 15.989], [-5.828, -11.59, 17.123], [-5.94, -9.522, 18.296], [-4.187, -10.422, 15.448], [-7.676, -8.559, 16.979], [-7.549, -6.541, 18.227], [-6.013, -7.746, 15.411], [-4.142, -8.548, 17.118], [-4.247, -6.577, 18.395], [-2.489, -7.418, 15.801], [0.006, -0.031, 13.592], [-4.479, -1.042, 13.529], [-2.012, -2.0, 13.575], [0.575, -3.068, 13.622], [-3.915, -4.106, 13.591], [-1.379, -5.057, 13.577], [1.2, -6.127, 13.592], [-3.288, -7.124, 13.543], [-0.792, -8.11, 13.602], [1.468, -7.628, 11.382], [-3.034, -8.645, 11.382], [-2.251, -0.508, 11.382], [0.294, -1.526, 11.382], [-4.208, -2.543, 11.382], [-1.664, -3.56, 11.382], [0.881, -4.577, 11.382], [-3.621, -5.594, 11.382], [-1.077, -6.611, 11.382], [-5.872, -6.102, 9.147], [-3.328, -7.12, 9.147], [-0.783, -8.137, 9.147], [-7.047, 0.0, 9.147], [-4.502, -1.017, 9.147], [-1.957, -2.034, 9.147], [-6.459, -3.051, 9.147], [-3.915, -4.068, 9.147], [-1.37, -5.085, 9.147], [-6.166, -4.577, 7.0], [-3.621, -5.594, 7.0], [-1.077, -6.611, 7.0], [-5.578, -7.628, 7.0], [-3.034, -8.645, 7.0], [-2.251, -0.508, 7.0], [-6.753, -1.526, 7.0], [-4.208, -2.543, 7.0], [-1.664, -3.56, 7.0]]}, "structure_after_dft": {"cell_A": [[-7.047, 0.0, 0.0], [1.762, -9.154, 0.0], [0.0, 0.0, 25.51]], "symbols": ["Pt", "S", "S", "Pt", "S", "S", "Pt", "S", "S", "Pt", "S", "S", "Pt", "S", "S", "Pt", "S", "S", "W", "W", "W", "W", "W", "W", "W", "W", "W", "W", "W", "W", "W", "W", "W", "W", "W", "W", "W", "W", "W", "W", "W", "W", "W", "W", "W", "W", "W", "W", "W", "W", "W", "W", "W", "W"], "positions_A": [[-7.227, -14.579, 17.012], [-7.143, -12.615, 18.378], [-5.32, -13.615, 15.558], [-8.993, -11.56, 17.236], [-9.025, -9.476, 18.414], [-7.277, -10.649, 15.894], [-3.682, -14.59, 16.991], [-3.749, -12.614, 18.402], [-1.946, -13.48, 15.907], [-5.476, -11.583, 17.086], [-5.572, -9.478, 18.3], [-3.621, -10.533, 15.832], [-7.292, -8.539, 16.981], [-7.21, -6.5, 18.158], [-5.51, -7.804, 15.512], [-3.749, -8.501, 17.096], [-3.716, -6.437, 18.267], [-2.141, -7.422, 15.677], [-0.01, 0.018, 13.531], [-4.529, -1.052, 13.582], [-1.96, -1.978, 13.577], [0.598, -3.048, 13.606], [-3.88, -4.085, 13.566], [-1.379, -5.073, 13.583], [1.183, -6.122, 13.676], [-3.31, -7.13, 13.556], [-0.807, -8.13, 13.611], [1.468, -7.628, 11.398], [-3.034, -8.645, 11.398], [-2.251, -0.508, 11.398], [0.294, -1.526, 11.398], [-4.208, -2.543, 11.398], [-1.664, -3.56, 11.398], [0.881, -4.577, 11.398], [-3.621, -5.594, 11.398], [-1.077, -6.611, 11.398], [-5.872, -6.102, 9.169], [-3.328, -7.12, 9.169], [-0.783, -8.137, 9.169], [-7.047, 0.0, 9.169], [-4.502, -1.017, 9.169], [-1.957, -2.034, 9.169], [-6.459, -3.051, 9.169], [-3.915, -4.068, 9.169], [-1.37, -5.085, 9.169], [-6.166, -4.577, 7.025], [-3.621, -5.594, 7.025], [-1.077, -6.611, 7.025], [-5.578, -7.628, 7.025], [-3.034, -8.645, 7.025], [-2.251, -0.508, 7.025], [-6.753, -1.526, 7.025], [-4.208, -2.543, 7.025], [-1.664, -3.56, 7.025]]}}, {"contact_thickness": "5 planes", "contact_strains": [0.0371, -0.022], "area_A2": 64.5, "weight": 0.5, "values": {"electron_barrier_eV": 1.344, "hole_barrier_eV": 1.306, "work_function_of_slab_underside_eV": 4.884, "vacuum_level_change_on_adding_sheet_eV": 0.501, "rigid_work_of_separation_J_per_m2": 2.532, "spacing_between_outer_planes_A": 2.138}, "largest_force_eV_per_A": 0.022, "structure_from_learned_potential": {"cell_A": [[-7.047, 0.0, 0.0], [1.762, -9.154, 0.0], [0.0, 0.0, 27.745]], "symbols": ["Pt", "S", "S", "Pt", "S", "S", "Pt", "S", "S", "Pt", "S", "S", "Pt", "S", "S", "Pt", "S", "S", "W", "W", "W", "W", "W", "W", "W", "W", "W", "W", "W", "W", "W", "W", "W", "W", "W", "W", "W", "W", "W", "W", "W", "W", "W", "W", "W", "W", "W", "W", "W", "W", "W", "W", "W", "W", "W", "W", "W", "W", "W", "W", "W", "W", "W"], "positions_A": [[-7.579, -14.629, 19.403], [-7.321, -12.751, 20.745], [-5.547, -13.483, 17.84], [-9.348, -11.584, 19.529], [-9.398, -9.516, 20.625], [-7.676, -10.7, 18.126], [-4.043, -14.617, 19.303], [-4.09, -12.453, 20.707], [-2.26, -13.526, 18.226], [-5.829, -11.586, 19.356], [-5.942, -9.519, 20.53], [-4.188, -10.422, 17.684], [-7.677, -8.555, 19.213], [-7.549, -6.54, 20.464], [-6.012, -7.744, 17.645], [-4.144, -8.545, 19.352], [-4.245, -6.573, 20.63], [-2.49, -7.414, 18.037], [0.006, -0.03, 15.826], [-4.479, -1.041, 15.763], [-2.012, -2.0, 15.808], [0.574, -3.067, 15.856], [-3.915, -4.106, 15.826], [-1.378, -5.056, 15.811], [1.2, -6.126, 15.826], [-3.287, -7.123, 15.778], [-0.792, -8.109, 15.836], [1.468, -7.628, 13.62], [-3.034, -8.645, 13.62], [-2.251, -0.508, 13.62], [0.294, -1.526, 13.62], [-4.208, -2.543, 13.62], [-1.664, -3.56, 13.62], [0.881, -4.577, 13.62], [-3.621, -5.594, 13.62], [-1.077, -6.611, 13.62], [-5.872, -6.102, 11.38], [-3.328, -7.12, 11.38], [-0.783, -8.137, 11.38], [-7.047, 0.0, 11.38], [-4.502, -1.017, 11.38], [-1.957, -2.034, 11.38], [-6.459, -3.051, 11.38], [-3.915, -4.068, 11.38], [-1.37, -5.085, 11.38], [-6.166, -4.577, 9.145], [-3.621, -5.594, 9.145], [-1.077, -6.611, 9.145], [-5.578, -7.628, 9.145], [-3.034, -8.645, 9.145], [-2.251, -0.508, 9.145], [-6.753, -1.526, 9.145], [-4.208, -2.543, 9.145], [-1.664, -3.56, 9.145], [0.587, -3.051, 7.0], [-3.915, -4.068, 7.0], [-1.37, -5.085, 7.0], [1.174, -6.102, 7.0], [-3.328, -7.12, 7.0], [-0.783, -8.137, 7.0], [0.0, 0.0, 7.0], [-4.502, -1.017, 7.0], [-1.957, -2.034, 7.0]]}, "structure_after_dft": {"cell_A": [[-7.047, 0.0, 0.0], [1.762, -9.154, 0.0], [0.0, 0.0, 27.745]], "symbols": ["Pt", "S", "S", "Pt", "S", "S", "Pt", "S", "S", "Pt", "S", "S", "Pt", "S", "S", "Pt", "S", "S", "W", "W", "W", "W", "W", "W", "W", "W", "W", "W", "W", "W", "W", "W", "W", "W", "W", "W", "W", "W", "W", "W", "W", "W", "W", "W", "W", "W", "W", "W", "W", "W", "W", "W", "W", "W", "W", "W", "W", "W", "W", "W", "W", "W", "W"], "positions_A": [[-7.201, -14.585, 19.234], [-7.122, -12.62, 20.591], [-5.308, -13.646, 17.765], [-8.972, -11.567, 19.457], [-9.004, -9.489, 20.636], [-7.259, -10.647, 18.115], [-3.661, -14.611, 19.221], [-3.737, -12.63, 20.603], [-1.927, -13.49, 18.125], [-5.456, -11.579, 19.303], [-5.549, -9.479, 20.524], [-3.602, -10.531, 18.058], [-7.276, -8.543, 19.208], [-7.196, -6.507, 20.39], [-5.499, -7.787, 17.737], [-3.727, -8.507, 19.319], [-3.691, -6.446, 20.498], [-2.124, -7.424, 17.892], [-0.009, 0.017, 15.754], [-4.523, -1.051, 15.808], [-1.953, -1.977, 15.802], [0.602, -3.043, 15.829], [-3.88, -4.086, 15.789], [-1.382, -5.075, 15.806], [1.177, -6.119, 15.89], [-3.32, -7.134, 15.778], [-0.799, -8.13, 15.838], [1.468, -7.628, 13.628], [-3.034, -8.645, 13.628], [-2.251, -0.508, 13.628], [0.294, -1.526, 13.628], [-4.208, -2.543, 13.628], [-1.664, -3.56, 13.628], [0.881, -4.577, 13.628], [-3.621, -5.594, 13.628], [-1.077, -6.611, 13.628], [-5.872, -6.102, 11.41], [-3.328, -7.12, 11.41], [-0.783, -8.137, 11.41], [-7.047, 0.0, 11.41], [-4.502, -1.017, 11.41], [-1.957, -2.034, 11.41], [-6.459, -3.051, 11.41], [-3.915, -4.068, 11.41], [-1.37, -5.085, 11.41], [-6.166, -4.577, 9.178], [-3.621, -5.594, 9.178], [-1.077, -6.611, 9.178], [-5.578, -7.628, 9.178], [-3.034, -8.645, 9.178], [-2.251, -0.508, 9.178], [-6.753, -1.526, 9.178], [-4.208, -2.543, 9.178], [-1.664, -3.56, 9.178], [0.587, -3.051, 7.038], [-3.915, -4.068, 7.038], [-1.37, -5.085, 7.038], [1.174, -6.102, 7.038], [-3.328, -7.12, 7.038], [-0.783, -8.137, 7.038], [0.0, 0.0, 7.038], [-4.502, -1.017, 7.038], [-1.957, -2.034, 7.038]]}}], "notes_on_the_results": {"notes": ["a bond in the sheet has changed by over 10%, so the barriers only say where the free sheet's edges would lie"]}, "run_times": ["starting structure from the learned potential PET-MAD, 2 runs (54 to 63 atoms): 42 to 46 s each on 16 vCPUs (Intel Xeon).", "r²SCAN+rVV10 relaxation in our DFT code, 2 runs (54 to 63 atoms): 567 to 1,184 s each on 16 vCPUs (AMD EPYC, Intel Xeon).", "r²SCAN+rVV10 single point in our DFT code, 2 runs (54 to 63 atoms): 153 to 378 s each on 16 vCPUs (AMD EPYC).", "r²SCAN+rVV10 single points on the whole and its two parts in our DFT code, 2 runs (54 to 63 atoms): 121 to 237 s each on 16 vCPUs (AMD EPYC)."]}